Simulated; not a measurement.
{"formula": "Ba2ZnS3", "space_group": "Pnma", "property": "band gap under pressure", "method": {"name": "r²SCAN+rVV10, from cells of slightly less and more volume with the shape and atoms relaxed, at 0 K", "program": "dft", "known_error": "In our tests of r²SCAN on nine mostly stiff crystals without moments, the gap's dE/d ln V was on average 1.0 eV from the measured one and its dE/dP 7 meV per GPa, though a soft crystal's error per GPa can be many times that."}, "notes": ["The remaining notes are on the crystal's structure and ground state.", "The gap in r²SCAN+rVV10 is typically 20 to 30% too narrow, by our tests."], "structure": {"cell": {"a": 12.024, "b": 4.188, "c": 12.596}, "sites": [["Ba", "4c", 0.0114, 0.25, 0.1741], ["Ba", "4c", 0.1732, 0.25, 0.5184], ["Zn", "4c", 0.2551, 0.25, 0.804], ["S", "4c", 0.1354, 0.25, 0.9474], ["S", "4c", 0.2759, 0.25, 0.2091], ["S", "4c", 0.44, 0.25, 0.8602]], "relaxed_in": "r²SCAN+rVV10", "starting_structure": "a measured one from the Crystallography Open Database"}, "values": {"gap_slope_with_pressure_meV_per_GPa": -30.8, "gap_slope_with_log_volume_eV": 1.53, "least_direct_gap_slope_with_log_volume_eV": 1.53, "hydrostatic_bulk_modulus_GPa": 49.7}, "ground_state": {"method": "r²SCAN+rVV10", "program": "dft", "energy_above_hull_meV_per_atom": 0, "band_gap_eV": 2.28, "magnetic_order": "none"}, "notes_on_the_results": {"notes": ["With 2% less and more volume (steps of 0.02 in ln V), and the shape and atoms relaxed, the pressure changes by +1.04 and −0.95 GPa, which is a bulk modulus of 49.7 GPa. Each 1% of volume changes a by 0.33%, b by 0.38% and c by 0.28%.", "The r²SCAN+rVV10 gap changes by −32 meV when squeezed and by +29 meV when stretched, so dE/d ln V is 1.53 eV and dE/dP is −30.8 meV per GPa.", "The gap stays direct, so the least direct gap has nearly the same slope."]}, "run_times": {"this_property": ["r²SCAN+rVV10 relaxation in a fixed cell, 6 runs (24 atoms, 81 k-points): from 21 s (2 steps) to 38 s (4 steps) on 16 vCPUs (AMD EPYC), summing to 2.9 min.", "r²SCAN+rVV10 single point with band energies, 3 runs (24 atoms, 20 k-points, bands at 14 k-points): 10 to 11 s each on 16 vCPUs (AMD EPYC), summing to 32 s.", "Together these used 54 vCPU-minutes."]}}